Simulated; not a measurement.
{"formula": "In2TeSe", "space_group": "P-6m2", "property": "Seebeck coefficient against doping and temperature", "of": {"carriers": "holes"}, "method": {"name": "Boltzmann equation at a constant relaxation time, on HSE06's bands with spin–orbit coupling, as our own script fitted them to its levels and r²SCAN's", "program": "The DFT code and BoltzTraP2 26.3.1", "known_error": "In our tests on 16 doped crystals with gaps under 1 eV in r²SCAN, it missed 66 measured coefficients by 20 μV/K in the median, and nine in ten by under 70. Our checks add no k-points between the lines that a note describes, so a value can occasionally be off by several times what they show, above all where many bands cross near an edge, as in a supercell."}, "notes": ["Each mass is that of one parabolic band with as many holes and the same conductivity or Seebeck coefficient. Those are of the holes alone, and count the undoped crystal's own among them.", "The values without an axis are for grains of all orientations side by side.", "While one sign of carrier conducts, the coefficient depends on how the relaxation time changes with energy, and not on its length. The second set of values has scattering in proportion to the density of states, which in doped crystals missed measurements by more, nearly always falling short, and sometimes had the wrong sign.", "The highest power factor is sought among the dopings of 10¹⁷ to 10²¹ per cm³ that give the coefficient the carriers' own sign, and leave the Fermi level within 0.5 eV of the gap.", "Doping only moves the Fermi level in the static crystal's bands, which is crude at 10²¹ per cm³. Phonon drag and polarons are left out, and whether the crystal can be so doped or so heated isn't calculated."], "caution": "Some of these results are doubtful; see the notes after them.", "values": {"net_doping_per_cm3": [1e+18, 1e+19, 1e+20, 1e+21], "seebeck_coefficient_microvolt_per_K": {"300 K": [371, 186, 59, null], "600 K": [468, 276, 113, null], "900 K": [286, 332, 158, 49]}, "seebeck_coefficient_with_scattering_by_density_of_states_microvolt_per_K": {"300 K": [309, 129, 24, null], "600 K": [389, 212, 57, null], "900 K": [-165, 243, 92, -5]}, "seebeck_coefficient_by_axis_microvolt_per_K": {"a": {"300 K": [389, 207, 80, null], "600 K": [500, 314, 151, null], "900 K": [114, 378, 211, 88]}, "c": {"300 K": [368, 182, 52, null], "600 K": [459, 266, 100, null], "900 K": [373, 315, 135, -20]}}, "conductivity_over_relaxation_time_1e18_per_ohm_m_s": {"300 K": [0.11, 1.1, 7.4, null], "600 K": [0.089, 0.85, 6.7, null], "900 K": [0.1, 0.71, 6.0, 30]}, "conductivity_over_relaxation_time_by_axis_1e18_per_ohm_m_s": {"a": {"300 K": [0.028, 0.28, 2.7, null], "600 K": [0.027, 0.27, 2.7, null], "900 K": [0.052, 0.28, 2.7, 29]}, "c": {"300 K": [0.29, 2.6, 17, null], "600 K": [0.21, 2.0, 15, null], "900 K": [0.21, 1.6, 12, 32]}}, "undoped_seebeck_coefficient_microvolt_per_K": {"300 K": -329, "600 K": -190, "900 K": -138}, "undoped_seebeck_coefficient_with_scattering_by_density_of_states_microvolt_per_K": {"300 K": -904, "600 K": -478, "900 K": -328}, "undoped_seebeck_coefficient_by_axis_microvolt_per_K": {"a": {"300 K": -814, "600 K": -432, "900 K": -299}, "c": {"300 K": null, "600 K": 26, "900 K": 30}}, "undoped_conductivity_over_relaxation_time_1e18_per_ohm_m_s": {"300 K": 1e-05, "600 K": 0.0081, "900 K": 0.094}, "undoped_conductivity_over_relaxation_time_by_axis_1e18_per_ohm_m_s": {"a": {"300 K": 6.6e-06, "600 K": 0.0057, "900 K": 0.072}, "c": {"300 K": 1.7e-05, "600 K": 0.013, "900 K": 0.14}}, "undoped_carriers_of_each_sign_per_cm3": {"300 K": 29000000000000.0, "600 K": 2.8e+16, "900 K": 3.9e+17}, "fermi_level_below_the_valence_band_top_eV": {"300 K": [-0.05, 0.02, 0.16, null], "600 K": [-0.16, -0.03, 0.14, 0.5], "900 K": [-0.29, -0.11, 0.1, 0.48]}, "conductivity_mass_in_electron_masses": {"300 K": [0.25, 0.26, 0.38, null], "600 K": [0.32, 0.33, 0.42, null], "900 K": [0.39, 0.4, 0.47, 0.94]}, "seebeck_mass_in_electron_masses": {"300 K": [0.39, 0.4, 0.43, null], "600 K": [0.42, 0.42, 0.45, null], "900 K": [0.45, 0.45, 0.47, 0.55]}, "highest_power_factor_over_relaxation_time_1e10_W_per_m_K2_s": {"300 K": 3.9, "600 K": null, "900 K": 15}, "doping_at_that_power_factor_per_cm3": {"300 K": 2e+19, "600 K": null, "900 K": 1e+20}, "seebeck_coefficient_at_that_power_factor_microvolt_per_K": {"300 K": 149, "600 K": null, "900 K": 153}, "gap_of_these_bands_eV": 0.59}, "structure": {"cell": {"a": 4.169, "c": 17.249}, "sites": [["In", "2g", 0, 0, 0.0803], ["In", "2h", "1/3", "2/3", 0.419], ["Te", "2i", "2/3", "1/3", 0.1647], ["Se", "2g", 0, 0, 0.3504]], "relaxed_in": "r²SCAN+rVV10", "starting_structure": "a calculated one, made by putting other elements into a structure from the Materials Project or the Crystallography Open Database and relaxing it with the learned potential PET-OMat"}, "ground_state": {"method": "r²SCAN+rVV10", "program": "dft", "energy_above_hull_meV_per_atom": 19, "magnetic_order": "none"}, "notes_on_the_results": {"notes": ["The bands are r²SCAN's, corrected by a fit to HSE06's own levels at 34 k-points. Near the edges the fit misses a point that is left out of it by about 2 meV, on average.", "The bands have a gap of 0.59 eV, against a gap of 0.33 eV in r²SCAN with spin–orbit coupling. HSE06 was made self-consistent on a thin k-mesh, which can widen a narrow gap by about 0.05 eV.", "The sums count the calculated bands' states within 1.2 eV of the band edges, with BoltzTraP2's limit on the Fermi function's argument (fd._FD_XMAX) set to 60. For the second set, our script finds the mean squared velocity at each energy in bins of 0.005 meV, on up to eight randomly shifted k-meshes.", "BoltzTraP2 interpolated the bands from 138 k-points that symmetry leaves distinct, and misses further points near the edges by about 1 meV. The crystal's lattice planes lie up to 17.2 Å apart, so each k-point near a band edge was put on a line of 12 across the zone, at right angles to those planes. As a check, the sums were repeated with lines of half as many, and with a Fourier series that is smoother from one line to the next, each time with other random shifts. That changes the given tables of Seebeck coefficients and conductivities by 3% or less, with a coefficient's size taken as at least 86 μV/K and at most 500. Any that it changes by over 5%, or doesn't give, is null, as is an axis's coefficient wherever its conductivity is. So is any mass or power factor that rests on one, or itself changes by over 10%, or whose best doping isn't settled.", "The undoped crystal's own electrons and holes change the coefficient by 10 μV/K or more up to 10¹⁸ per cm³ at 900 K, and the second set's often at heavier doping and lower temperature too. Those values hang on the gap, and on giving electrons and holes the same relaxation time.", "The undoped values hang on the gap, and the coefficient above all on the assumption that electrons and holes have the same relaxation time. At 300 and 600 K they hold only for a perfect crystal, since a real one's defects can outnumber so few carriers.", "A Seebeck coefficient is also null where the Fermi level would lie over 0.5 eV beyond the gap, which wasn't calculated.", "The remaining notes are on the crystal's structure and ground state.", "In r²SCAN+rVV10, a gap as narrow as this crystal's is often half the real one, or less."]}, "run_times": {"this_property": ["r²SCAN single point, 2 runs (8 atoms): 6 s (72 k-points) and 9 s (243 k-points) on 4 vCPUs (AMD EPYC 9R45).", "r²SCAN single point with band energies, 2 runs (8 atoms, 128 k-points): 11 s (bands at 3 k-points) and 49 s (bands at 78 k-points) on 4 vCPUs (Intel Xeon).", "r²SCAN+SOC single point with band energies, 5 runs (8 atoms, 98 k-points): from 15 s (bands at 10 k-points) to 37 s (bands at 34 k-points) on 16 vCPUs, summing to 2.0 min.", "r²SCAN+SOC single point with band energies (8 atoms, 98 k-points, bands at 4 k-points): 95 s on 4 vCPUs (Intel Xeon Platinum 8259CL).", "Gaussian-process model of a hybrid's correction to the bands, 3 runs: 1 to 2 s each on 4 vCPUs (AMD EPYC), summing to 4 s.", "HSE06+SOC single point with band energies, 2 runs (8 atoms, 16 k-points, light settings): 2.9 min (bands at 12 k-points) and 5.0 min (bands at 18 k-points) on 16 vCPUs (AMD EPYC).", "BoltzTraP2, band interpolation and Boltzmann transport, 3 runs (8 atoms, 14 bands): from 34 s (138 irreducible k-points) to 62 s (117 irreducible k-points) on 4 vCPUs (AMD EPYC), summing to 2.2 min.", "Together these used 3.0 vCPU-hours."]}}